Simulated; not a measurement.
{"formula": "VO2(IO3)", "space_group": "Cc", "property": "effective masses", "method": {"name": "r²SCAN+rVV10 without spin–orbit coupling or phonons, as the bare bands' conductivity masses, averaged over each edge's carriers at 300 K", "program": "The DFT code and BoltzTraP2 26.3.1", "known_error": "We have no test on bands as narrow as its holes', whose masses depend strongly on the functional, and whose real carriers often hop as small polarons, while in our tests the electrons' masses of 12 semiconductors were 8% off HSE06's."}, "notes": ["A carrier's mass is the harmonic mean over directions.", "The distance to the next band is the least at one k-point, among the states within 0.1 eV of the edge.", "Values are capped at 50 mₑ. A heavier mass is only rough, and the interpolation's noise can make it far too light.", "Coordinates of k are in the reciprocal axes of the conventional cell.", "The remaining notes are on the crystal's structure and ground state.", "In our tests on thirteen oxides of pentavalent V, the gap in r²SCAN was from 13% narrower than the measured one to 30% wider, and more often wider."], "caution": "The crystal's structure or ground state is in some doubt; see the notes after the results.", "values": {"electron_mass_mₑ": 1.7, "electron_masses_by_direction_mₑ": {"along c": 0.6, "along b": 7.9, "normal to the bc plane": "over 50"}, "electron_density_of_states_mass_mₑ": 6.4, "effective_density_of_conduction_states_at_300_K_per_cm3": 4e+20, "conduction_bottom_at": "zone-boundary point k = (0.5, 0.5, 0)", "distance_to_the_next_conduction_band_eV": 0.86, "hole_mass_mₑ": 3.5, "hole_masses_by_direction_mₑ": {"at 5° from the normal to the bc plane": 2.0, "at 5° from c": 2.9, "along b": 47}, "hole_density_of_states_mass_mₑ": 8.8, "effective_density_of_valence_states_at_300_K_per_cm3": 6.5e+20, "valence_top_at": "zone-boundary point k = (0.5, 0.5, 0)", "distance_to_the_next_valence_band_eV": 0.15}, "structure": {"cell": {"a": 9.122, "b": 6.376, "c": 7.076, "beta": 112.68}, "sites": [["V", "4a", 0, -0.0047, 0], ["I", "4a", 0.0039, 0.4857, 0.2302], ["O", "4a", 0.0417, 0.0603, 0.7522], ["O", "4a", 0.0402, 0.2934, 0.052], ["O", "4a", 0.0351, 0.2954, 0.4444], ["O", "4a", 0.311, 0.497, 0.3999], ["O", "4a", 0.2944, -0.0066, 0.1232]], "relaxed_in": "r²SCAN+rVV10", "starting_structure": "a calculated one from the Alexandria database"}, "ground_state": {"method": "r²SCAN+rVV10", "program": "dft", "energy_above_hull_meV_per_atom": 33, "magnetic_order": "none"}, "notes_on_the_results": {"notes": ["Electrons, whose edge lies at the zone-boundary point k = (0.5, 0.5, 0): 0.60 mₑ along c, 7.94 along b and 1800 normal to the bc plane, with a harmonic mean of 1.67. Their density-of-states mass, with all bands and valleys, is 6.36 mₑ. At the edge's own wavevector, the next band lies 1.05 eV higher. Among the states within 0.1 eV of the edge, that vertical distance falls to about 0.86 eV.", "The remaining notes are on the crystal's structure and ground state.", "The crystal's relaxation moved far from the starting structure.", "The crystal's strongest bonds, judged by their lengths, formed chains before its relaxation, and now form a three-dimensional network."]}, "run_times": {"this_property": ["r²SCAN+rVV10 single point with band energies, 5 runs (14 atoms, 48 k-points): from 9 s (bands at 288 k-points) to 53 s (bands at 320 k-points) on 16 vCPUs, summing to 2.4 min.", "BoltzTraP2, band interpolation and Boltzmann transport (14 atoms, 6 bands, 596 irreducible k-points): 8 s on 4 vCPUs (Intel Xeon).", "Together these used 38 vCPU-minutes."]}}